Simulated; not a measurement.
{"material": "amorphous Al₀.₆B₀.₄O₀.₉₁N₀.₃₉ on Ge", "family": "amorphous insulators on silicon, germanium and other cubic channels", "design": {"channel": "Ge", "host": "Al", "guest": "B", "share": 0.4, "nitrogen": 0.3}, "what": "one periodic stack of amorphous Al₀.₆B₀.₄O₀.₉₁N₀.₃₉ and Ge(001), with two interfaces", "formula": "Al43B29Ge88N32O76", "method": "A stack is periodic, with two abrupt interfaces on Ge(001), and has no native oxide, interlayer, hydrogen or fixed charge. The insulator has just enough extra anions to take the electrons of the faces' cut bonds. The insulator was melted and quenched between the faces by the learned potential PET-MAD, with every mass set to 25 u, under restraints that keep the channel whole, its back bonds free of anions, the anions apart and the film unpolarised. Then r²SCAN relaxed it for up to about eight steps at one k-point, with the channel's inner planes held, and lined up the two sides by the potentials at their atoms. The insulator's edges are medians over 6 cells of the glass alone, which PET-MAD quenched and r²SCAN relaxed. They are from PBE0 with 1/ε∞ of exact exchange, in one snapshot of PET-MAD's zero-point and 300 K vibrations. The channel's edges are HSE06's at r²SCAN's lattice, with the valence edge raised as spin–orbit coupling raises r²SCAN's. The code is our DFT code, but for the channel's lattice and spin–orbit shift and the glass's ε∞, which are VASP's.", "check_against_measurements": {"summary": "This method failed its check, against internal photoemission from one group on 12 channels and photoemission from seven groups on silicon. Between channels, a change in the insulator's conduction edge over the channel's valence edge was 0.68 eV off (root mean square), where 0.5 was allowed and predicting no change gives 0.70. A change of insulator was 0.69 eV off for electrons, against 0.64, and 0.87 for holes, against 0.92. Without silica, both were about twice as far off as predicting no change. Against internal photoemission, the conduction edges of insulators other than silica lay 0.5 eV too low on silicon, on average, and 0.5 eV too high on germanium. Barriers for holes were 0.7 eV too high on average, and Al₂O₃'s and HfO₂'s on silicon 0.9 to 2.3 eV too high. Nine of the alloy channels weren't compared, SiGe among them. The channel's gap, which the barrier for electrons subtracts, is unchecked, as are the density, the permittivity and the bonds.", "properties": {}}, "caveats": ["The potential feels no long-range field, and it sets where the ions near the interface end up, and so the interface's dipole. Melting eight pairs again in r²SCAN moved their mean barriers by up to 0.7 eV, and the standard errors leave that out.", "A stack has a gap if r²SCAN gives it over 0.3 eV at its one k-point. The others are averaged in, and the mean is unsound if they are the majority.", "By our own rule, a cell is partly crystallised if its cations' strongest Bragg peak is over half a perfect crystal's. Glassy ones have 0.15 to 0.4 of it, and some lie between.", "The hybrid's gaps of these glasses can miss those of real films by about 2 eV either way. Silica's is 9.9 eV against a measured 8.9 (Afanas'ev and Stesmans, 2000)."], "against_photoemission": "This very pair wasn't compared. In the check's Al₂O₃ on Ge, the insulator's conduction edge over the channel's valence edge is 0.58 eV above one group's measured value, and the barrier for holes is 0.48 eV above what follows from that group's gap of the insulator. Nitrogen moves the valence edge, and this design may miss by another amount.", "this_stack": {"electron_barrier_ev": null, "hole_barrier_ev": null, "r2scan_gap_at_one_k_point_ev": 0.08}, "mean_of_all_stacks": {"electron_barrier_ev": null, "hole_barrier_ev": null, "percent_with_a_gap": 0.0}, "partly_crystallised": false, "strongest_bragg_peak_of_the_cations": 0.15, "mean_atom_of_the_channel_faces": {"bonds_to_insulator_anions": 1.75, "bonds_to_insulator_cations": 0.188, "bonds_along_the_face": 0.125, "share_with_under_four_bonds": 0.125}, "largest_force_left_ev_angstrom": 0.286, "quench_ps": 13.8, "structure_from_learned_potential": {"lattice_angstrom": [[11.361, 0.0, 0.0], [0.0, 11.361, 0.0], [0.0, 0.0, 32.797]], "sites_fractional": [["Ge", 0.0197, 0.0209, 0.4208], ["Ge", 0.2295, 0.2209, 0.4296], ["Ge", 0.9952, 0.4821, 0.4409], ["Ge", 0.2729, 0.7706, 0.4418], ["Ge", 0.4862, 0.9937, 0.4474], ["Ge", 0.778, 0.2623, 0.4348], ["Ge", 0.5127, 0.505, 0.4331], ["Ge", 0.7506, 0.7291, 0.4283], ["Ge", 0.1251, 0.3758, 0.3913], ["Ge", 0.3828, 0.1131, 0.3914], ["Ge", 0.1358, 0.8667, 0.3891], ["Ge", 0.3721, 0.6276, 0.3933], ["Ge", 0.6273, 0.3638, 0.3914], ["Ge", 0.8727, 0.1313, 0.3838], ["Ge", 0.6204, 0.8808, 0.3948], ["Ge", 0.8891, 0.6099, 0.3895], ["Ge", 0.0038, 0.2553, 0.3449], ["Ge", 0.2541, 0.9985, 0.3463], ["Ge", 0.002, 0.747, 0.3473], ["Ge", 0.2492, 0.5017, 0.3487], ["Ge", 0.4972, 0.2459, 0.3478], ["Ge", 0.7449, 0.9965, 0.3472], ["Ge", 0.5017, 0.7519, 0.3487], ["Ge", 0.7488, 0.4969, 0.3473], ["Ge", 0.125, 0.125, 0.3031], ["Ge", 0.375, 0.375, 0.3031], ["Ge", 0.125, 0.625, 0.3031], ["Ge", 0.375, 0.875, 0.3031], ["Ge", 0.625, 0.125, 0.3031], ["Ge", 0.875, 0.375, 0.3031], ["Ge", 0.625, 0.625, 0.3031], ["Ge", 0.875, 0.875, 0.3031], ["Ge", 0.0, 0.0, 0.2598], ["Ge", 0.25, 0.25, 0.2598], ["Ge", 0.0, 0.5, 0.2598], ["Ge", 0.25, 0.75, 0.2598], ["Ge", 0.5, 0.0, 0.2598], ["Ge", 0.75, 0.25, 0.2598], ["Ge", 0.5, 0.5, 0.2598], ["Ge", 0.75, 0.75, 0.2598], ["Ge", 0.125, 0.375, 0.2165], ["Ge", 0.375, 0.125, 0.2165], ["Ge", 0.125, 0.875, 0.2165], ["Ge", 0.375, 0.625, 0.2165], ["Ge", 0.625, 0.375, 0.2165], ["Ge", 0.875, 0.125, 0.2165], ["Ge", 0.625, 0.875, 0.2165], ["Ge", 0.875, 0.625, 0.2165], ["Ge", 0.0, 0.25, 0.1732], ["Ge", 0.25, 0.0, 0.1732], ["Ge", 0.0, 0.75, 0.1732], ["Ge", 0.25, 0.5, 0.1732], ["Ge", 0.5, 0.25, 0.1732], ["Ge", 0.75, 0.0, 0.1732], ["Ge", 0.5, 0.75, 0.1732], ["Ge", 0.75, 0.5, 0.1732], ["Ge", 0.125, 0.125, 0.1299], ["Ge", 0.375, 0.375, 0.1299], ["Ge", 0.125, 0.625, 0.1299], ["Ge", 0.375, 0.875, 0.1299], ["Ge", 0.625, 0.125, 0.1299], ["Ge", 0.875, 0.375, 0.1299], ["Ge", 0.625, 0.625, 0.1299], ["Ge", 0.875, 0.875, 0.1299], ["Ge", 0.0023, 0.9995, 0.0845], ["Ge", 0.2503, 0.2501, 0.0827], ["Ge", 0.0027, 0.498, 0.0889], ["Ge", 0.2517, 0.7579, 0.085], ["Ge", 0.4898, 0.0031, 0.0843], ["Ge", 0.7461, 0.2542, 0.0898], ["Ge", 0.4925, 0.5031, 0.0873], ["Ge", 0.7505, 0.7569, 0.0871], ["Ge", 0.1257, 0.386, 0.0416], ["Ge", 0.3622, 0.1185, 0.0354], ["Ge", 0.134, 0.8826, 0.0379], ["Ge", 0.3709, 0.6255, 0.0413], ["Ge", 0.61, 0.3665, 0.0486], ["Ge", 0.8745, 0.1387, 0.0477], ["Ge", 0.6248, 0.881, 0.0435], ["Ge", 0.8871, 0.633, 0.0486], ["Ge", 0.9694, 0.2868, 0.0028], ["Ge", 0.2437, 0.0018, 0.9801], ["Ge", 0.051, 0.7059, 0.0038], ["Ge", 0.2119, 0.5415, 0.9971], ["Ge", 0.5099, 0.2339, 0.9978], ["Ge", 0.7338, 0.0346, 0.0057], ["Ge", 0.5381, 0.7169, 0.003], ["Ge", 0.751, 0.4969, 0.0172], ["O", 0.3521, 0.6194, 0.5383], ["O", 0.1925, 0.3874, 0.8144], ["N", 0.4202, 0.5369, 0.8146], ["Al", 0.2163, 0.3297, 0.7631], ["O", 0.3754, 0.8068, 0.7716], ["B", 0.5839, 0.4997, 0.7045], ["N", 0.0964, 0.0965, 0.8311], ["B", 0.5749, 0.8677, 0.6721], ["O", 0.631, 0.9066, 0.7719], ["N", 0.5454, 0.5516, 0.6672], ["O", 0.1059, 0.3176, 0.7294], ["B", 0.5233, 0.1259, 0.7463], ["N", 0.7017, 0.9804, 0.6119], ["Al", 0.076, 0.1416, 0.5018], ["O", 0.0331, 0.7995, 0.6952], ["N", 0.5252, 0.8994, 0.5544], ["O", 0.5054, 0.8113, 0.7012], ["Al", 0.9924, 0.5719, 0.65], ["O", 0.11, 0.8507, 0.8828], ["O", 0.5131, 0.5059, 0.4879], ["Al", 0.9807, 0.7759, 0.9007], ["Al", 0.8993, 0.5204, 0.8835], ["B", 0.3898, 0.3187, 0.8668], ["B", 0.9926, 0.3287, 0.6459], ["B", 0.3857, 0.9376, 0.8672], ["B", 0.5283, 0.8346, 0.5218], ["O", 0.3758, 0.2148, 0.6176], ["O", 0.6427, 0.963, 0.6833], ["Al", 0.1927, 0.5724, 0.7102], ["Al", 0.1706, 0.2472, 0.8453], ["B", 0.1505, 0.197, 0.9377], ["O", 0.9472, 0.9253, 0.4564], ["O", 0.4524, 0.018, 0.6177], ["B", 0.6965, 0.0267, 0.6521], ["Al", 0.5381, 0.3653, 0.918], ["O", 0.5351, 0.7453, 0.9488], ["Al", 0.5357, 0.5173, 0.8544], ["B", 0.7876, 0.2954, 0.7669], ["Al", 0.9791, 0.9333, 0.7162], ["N", 0.8298, 0.4677, 0.8393], ["Al", 0.6383, 0.0185, 0.8126], ["O", 0.4736, 0.9788, 0.8974], ["Al", 0.7766, 0.5801, 0.8034], ["O", 0.167, 0.6944, 0.5598], ["O", 0.7515, 0.5165, 0.6101], ["Al", 0.822, 0.0018, 0.9172], ["O", 0.8913, 0.612, 0.6877], ["B", 0.359, 0.0992, 0.6212], ["B", 0.2311, 0.9393, 0.6128], ["O", 0.6259, 0.1084, 0.8607], ["O", 0.9856, 0.6403, 0.8805], ["O", 0.291, 0.8991, 0.5804], ["O", 0.9533, 0.4246, 0.6663], ["O", 0.6214, 0.9069, 0.8517], ["O", 0.1128, 0.2392, 0.8964], ["O", 0.8811, 0.6493, 0.5438], ["N", 0.5346, 0.1413, 0.7915], ["N", 0.1774, 0.0632, 0.9343], ["N", 0.1132, 0.1244, 0.4489], ["Al", 0.6668, 0.2689, 0.6846], ["N", 0.2423, 0.5874, 0.8794], ["Al", 0.4565, 0.6844, 0.666], ["O", 0.7975, 0.5403, 0.9301], ["Al", 0.2633, 0.5454, 0.8249], ["N", 0.8558, 0.4031, 0.987], ["O", 0.5315, 0.7699, 0.49], ["N", 0.894, 0.2509, 0.8519], ["O", 0.7518, 0.7758, 0.5937], ["O", 0.6531, 0.6038, 0.9869], ["B", 0.98, 0.9137, 0.4962], ["O", 0.7542, 0.1342, 0.6613], ["O", 0.9669, 0.7961, 0.5108], ["B", 0.9936, 0.0007, 0.566], ["O", 0.9789, 0.2641, 0.5194], ["Al", 0.9468, 0.2355, 0.9054], ["B", 0.907, 0.8617, 0.9698], ["B", 0.8859, 0.2801, 0.4916], ["N", 0.0214, 0.0031, 0.5222], ["O", 0.2588, 0.1756, 0.7752], ["O", 0.8074, 0.0056, 0.81], ["O", 0.8477, 0.5765, 0.757], ["N", 0.9789, 0.7744, 0.9585], ["Al", 0.5752, 0.0376, 0.5805], ["Al", 0.84, 0.4748, 0.7122], ["Al", 0.6156, 0.4657, 0.6257], ["N", 0.7729, 0.7133, 0.4828], ["O", 0.353, 0.7235, 0.6271], ["O", 0.8865, 0.8339, 0.7463], ["Al", 0.485, 0.8876, 0.7486], ["O", 0.6224, 0.5414, 0.8065], ["O", 0.184, 0.8978, 0.7761], ["B", 0.386, 0.5309, 0.7295], ["N", 0.9803, 0.1063, 0.5888], ["O", 0.3508, 0.8249, 0.8858], ["Al", 0.007, 0.8399, 0.6418], ["Al", 0.0476, 0.2415, 0.5705], ["O", 0.1639, 0.8589, 0.6341], ["O", 0.2246, 0.723, 0.4905], ["N", 0.2695, 0.4813, 0.9515], ["O", 0.9763, 0.219, 0.6646], ["N", 0.569, 0.812, 0.6334], ["Al", 0.1904, 0.6994, 0.6198], ["O", 0.6778, 0.3157, 0.9303], ["O", 0.4477, 0.034, 0.738], ["O", 0.5651, 0.1776, 0.5634], ["B", 0.8569, 0.443, 0.9461], ["Al", 0.1429, 0.048, 0.7783], ["Al", 0.4295, 0.8544, 0.6004], ["B", 0.7119, 0.2117, 0.9461], ["B", 0.6005, 0.9989, 0.8844], ["O", 0.3514, 0.8896, 0.9716], ["N", 0.506, 0.5155, 0.7418], ["B", 0.3167, 0.3483, 0.9451], ["N", 0.6483, 0.154, 0.9797], ["O", 0.6702, 0.9795, 0.9178], ["O", 0.0871, 0.6145, 0.7432], ["Al", 0.9567, 0.6901, 0.7291], ["O", 0.2346, 0.2619, 0.9593], ["O", 0.3333, 0.2267, 0.8472], ["O", 0.3555, 0.9001, 0.4491], ["O", 0.6042, 0.3097, 0.6374], ["Al", 0.503, 0.2775, 0.5965], ["N", 0.7346, 0.297, 0.8034], ["Al", 0.3765, 0.1175, 0.8068], ["B", 0.8273, 0.3428, 0.8334], ["O", 0.04, 0.3445, 0.6084], ["O", 0.2297, 0.7183, 0.814], ["O", 0.9517, 0.0505, 0.8892], ["Al", 0.7818, 0.8662, 0.7817], ["O", 0.2893, 0.4595, 0.7393], ["N", 0.8912, 0.3712, 0.4588], ["Al", 0.6036, 0.2402, 0.8299], ["N", 0.0137, 0.6923, 0.6163], ["B", 0.2701, 0.294, 0.5168], ["Al", 0.9942, 0.2182, 0.7214], ["Al", 0.4388, 0.4905, 0.5391], ["B", 0.2532, 0.6781, 0.5294], ["N", 0.6877, 0.4258, 0.7029], ["N", 0.4429, 0.3218, 0.9593], ["O", 0.8474, 0.8521, 0.8914], ["O", 0.332, 0.3729, 0.5373], ["O", 0.1805, 0.2198, 0.5354], ["Al", 0.1107, 0.0135, 0.8829], ["O", 0.3462, 0.6236, 0.7059], ["O", 0.7776, 0.7412, 0.8147], ["O", 0.6253, 0.611, 0.545], ["Al", 0.0079, 0.7409, 0.5643], ["N", 0.3411, 0.9869, 0.834], ["B", 0.2737, 0.4982, 0.907], ["O", 0.5793, 0.1925, 0.719], ["Al", 0.6228, 0.6388, 0.4939], ["O", 0.6302, 0.6147, 0.4371], ["O", 0.5087, 0.4325, 0.5835], ["N", 0.3233, 0.3809, 0.8977], ["O", 0.9316, 0.9673, 0.6639], ["N", 0.8399, 0.9547, 0.9728], ["Al", 0.2234, 0.7441, 0.8676], ["O", 0.0226, 0.214, 0.9581], ["O", 0.2897, 0.2811, 0.4752], ["O", 0.8143, 0.1631, 0.9312], ["Al", 0.7267, 0.7962, 0.8626], ["Al", 0.438, 0.8547, 0.93], ["O", 0.1567, 0.5761, 0.6583], ["O", 0.9841, 0.8909, 0.5842], ["Al", 0.926, 0.1011, 0.8338], ["B", 0.8677, 0.7184, 0.5091], ["N", 0.5153, 0.3413, 0.8612], ["O", 0.9337, 0.3976, 0.9174], ["N", 0.858, 0.304, 0.735], ["Al", 0.9034, 0.0992, 0.6378], ["N", 0.7941, 0.1973, 0.4847], ["N", 0.0215, 0.0695, 0.7416], ["B", 0.5129, 0.5317, 0.7852], ["B", 0.2643, 0.814, 0.7863], ["O", 0.6618, 0.674, 0.8817], ["Al", 0.7477, 0.63, 0.5762], ["Al", 0.6475, 0.616, 0.93], ["O", 0.2483, 0.0508, 0.6283], ["B", 0.6774, 0.8506, 0.6108], ["O", 0.5436, 0.5175, 0.9099]]}, "structure_after_r2scan": {"lattice_angstrom": [[11.361, 0.0, 0.0], [0.0, 11.361, 0.0], [0.0, 0.0, 32.797]], "sites_fractional": [["Ge", 0.0162, 0.0215, 0.4213], ["Ge", 0.2322, 0.2149, 0.431], ["Ge", 0.9754, 0.4636, 0.4288], ["Ge", 0.2708, 0.7693, 0.4425], ["Ge", 0.4836, 0.9893, 0.4519], ["Ge", 0.7683, 0.2577, 0.4342], ["Ge", 0.5105, 0.5064, 0.433], ["Ge", 0.7434, 0.7324, 0.4297], ["Ge", 0.1348, 0.3704, 0.3898], ["Ge", 0.3866, 0.1085, 0.3921], ["Ge", 0.1337, 0.8668, 0.3903], ["Ge", 0.3719, 0.6297, 0.3937], ["Ge", 0.621, 0.363, 0.3917], ["Ge", 0.8693, 0.1312, 0.384], ["Ge", 0.6161, 0.8848, 0.3949], ["Ge", 0.8792, 0.618, 0.3874], ["Ge", 0.0017, 0.2535, 0.3453], ["Ge", 0.2533, 0.9979, 0.3474], ["Ge", 0.0033, 0.7489, 0.3468], ["Ge", 0.252, 0.5046, 0.3479], ["Ge", 0.4945, 0.244, 0.3473], ["Ge", 0.7439, 0.995, 0.3468], ["Ge", 0.5026, 0.7527, 0.3492], ["Ge", 0.7449, 0.4932, 0.3474], ["Ge", 0.125, 0.125, 0.3031], ["Ge", 0.375, 0.375, 0.3031], ["Ge", 0.125, 0.625, 0.3031], ["Ge", 0.375, 0.875, 0.3031], ["Ge", 0.625, 0.125, 0.3031], ["Ge", 0.875, 0.375, 0.3031], ["Ge", 0.625, 0.625, 0.3031], ["Ge", 0.875, 0.875, 0.3031], ["Ge", 0.0, 0.0, 0.2598], ["Ge", 0.25, 0.25, 0.2598], ["Ge", 0.0, 0.5, 0.2598], ["Ge", 0.25, 0.75, 0.2598], ["Ge", 0.5, 0.0, 0.2598], ["Ge", 0.75, 0.25, 0.2598], ["Ge", 0.5, 0.5, 0.2598], ["Ge", 0.75, 0.75, 0.2598], ["Ge", 0.125, 0.375, 0.2165], ["Ge", 0.375, 0.125, 0.2165], ["Ge", 0.125, 0.875, 0.2165], ["Ge", 0.375, 0.625, 0.2165], ["Ge", 0.625, 0.375, 0.2165], ["Ge", 0.875, 0.125, 0.2165], ["Ge", 0.625, 0.875, 0.2165], ["Ge", 0.875, 0.625, 0.2165], ["Ge", 0.0, 0.25, 0.1732], ["Ge", 0.25, 0.0, 0.1732], ["Ge", 0.0, 0.75, 0.1732], ["Ge", 0.25, 0.5, 0.1732], ["Ge", 0.5, 0.25, 0.1732], ["Ge", 0.75, 0.0, 0.1732], ["Ge", 0.5, 0.75, 0.1732], ["Ge", 0.75, 0.5, 0.1732], ["Ge", 0.125, 0.125, 0.1299], ["Ge", 0.375, 0.375, 0.1299], ["Ge", 0.125, 0.625, 0.1299], ["Ge", 0.375, 0.875, 0.1299], ["Ge", 0.625, 0.125, 0.1299], ["Ge", 0.875, 0.375, 0.1299], ["Ge", 0.625, 0.625, 0.1299], ["Ge", 0.875, 0.875, 0.1299], ["Ge", 0.0019, 0.9991, 0.085], ["Ge", 0.2506, 0.2496, 0.0831], ["Ge", 0.0025, 0.4973, 0.0887], ["Ge", 0.2521, 0.7583, 0.0851], ["Ge", 0.4895, 0.0015, 0.084], ["Ge", 0.7459, 0.2541, 0.0898], ["Ge", 0.4925, 0.503, 0.0873], ["Ge", 0.7509, 0.7563, 0.0869], ["Ge", 0.1258, 0.3836, 0.0412], ["Ge", 0.3627, 0.1191, 0.0351], ["Ge", 0.1323, 0.8822, 0.0378], ["Ge", 0.368, 0.6235, 0.0411], ["Ge", 0.6092, 0.3659, 0.0479], ["Ge", 0.8727, 0.1358, 0.0475], ["Ge", 0.6245, 0.8798, 0.0425], ["Ge", 0.8869, 0.6324, 0.0476], ["Ge", 0.9688, 0.2828, 0.0033], ["Ge", 0.2439, 0.0012, 0.9805], ["Ge", 0.0502, 0.7061, 0.0038], ["Ge", 0.2091, 0.5408, 0.997], ["Ge", 0.5095, 0.2347, 0.9976], ["Ge", 0.7324, 0.0341, 0.0051], ["Ge", 0.5354, 0.7145, 0.0029], ["Ge", 0.7521, 0.494, 0.0175], ["O", 0.3539, 0.614, 0.5389], ["O", 0.1876, 0.3873, 0.815], ["N", 0.4132, 0.5308, 0.8133], ["Al", 0.2024, 0.329, 0.7638], ["O", 0.3687, 0.806, 0.7677], ["B", 0.5765, 0.4907, 0.7076], ["N", 0.0973, 0.096, 0.8311], ["B", 0.5825, 0.8585, 0.6731], ["O", 0.6293, 0.9049, 0.7717], ["N", 0.5508, 0.5368, 0.6678], ["O", 0.0761, 0.3234, 0.7366], ["B", 0.5244, 0.126, 0.7445], ["N", 0.7047, 0.9698, 0.6113], ["Al", 0.0717, 0.1442, 0.5022], ["O", 0.0396, 0.8049, 0.6954], ["N", 0.5299, 0.8898, 0.5552], ["O", 0.5131, 0.8024, 0.7024], ["Al", 0.9958, 0.5767, 0.6499], ["O", 0.1112, 0.8513, 0.8828], ["O", 0.5125, 0.5018, 0.4877], ["Al", 0.9818, 0.7751, 0.9004], ["Al", 0.8874, 0.5225, 0.8849], ["B", 0.3854, 0.315, 0.8668], ["B", 0.9861, 0.3337, 0.6464], ["B", 0.3903, 0.9342, 0.866], ["B", 0.5282, 0.8263, 0.5223], ["O", 0.3843, 0.2097, 0.6196], ["O", 0.6526, 0.9526, 0.6834], ["Al", 0.1955, 0.5741, 0.7091], ["Al", 0.1672, 0.2476, 0.8463], ["B", 0.1478, 0.1981, 0.9384], ["O", 0.9422, 0.925, 0.4563], ["O", 0.4557, 0.0104, 0.6176], ["B", 0.7021, 0.0156, 0.6513], ["Al", 0.536, 0.3667, 0.9177], ["O", 0.5321, 0.742, 0.9484], ["Al", 0.5267, 0.5053, 0.8527], ["B", 0.7659, 0.2907, 0.7636], ["Al", 0.9776, 0.9358, 0.7158], ["N", 0.8259, 0.4666, 0.8391], ["Al", 0.6351, 0.0156, 0.8122], ["O", 0.476, 0.9761, 0.8967], ["Al", 0.774, 0.58, 0.8035], ["O", 0.1681, 0.6902, 0.5595], ["O", 0.7567, 0.5108, 0.6099], ["Al", 0.8246, 0.0043, 0.9171], ["O", 0.8938, 0.6242, 0.6868], ["B", 0.364, 0.094, 0.6209], ["B", 0.2359, 0.9355, 0.6112], ["O", 0.6251, 0.1061, 0.8596], ["O", 0.9772, 0.6397, 0.8801], ["O", 0.2963, 0.8923, 0.5792], ["O", 0.9513, 0.4305, 0.6683], ["O", 0.6249, 0.9041, 0.8516], ["O", 0.111, 0.2405, 0.8967], ["O", 0.8843, 0.6444, 0.5429], ["N", 0.5318, 0.1407, 0.7899], ["N", 0.1783, 0.0649, 0.9345], ["N", 0.1084, 0.1272, 0.4491], ["Al", 0.6827, 0.256, 0.6846], ["N", 0.2394, 0.5884, 0.8791], ["Al", 0.4653, 0.6828, 0.6657], ["O", 0.7949, 0.5348, 0.9324], ["Al", 0.2581, 0.5435, 0.8255], ["N", 0.8553, 0.3968, 0.9874], ["O", 0.5272, 0.7612, 0.4904], ["N", 0.8947, 0.2505, 0.8495], ["O", 0.7529, 0.767, 0.5924], ["O", 0.6475, 0.5994, 0.9873], ["B", 0.9755, 0.9146, 0.4961], ["O", 0.7583, 0.1243, 0.6599], ["O", 0.9637, 0.7973, 0.5111], ["B", 0.9943, 0.0027, 0.5656], ["O", 0.9755, 0.2692, 0.5183], ["Al", 0.9453, 0.2349, 0.9046], ["B", 0.9084, 0.8629, 0.9696], ["B", 0.8821, 0.2802, 0.4906], ["N", 0.0173, 0.0049, 0.5215], ["O", 0.2547, 0.1763, 0.773], ["O", 0.8072, 0.0046, 0.8094], ["O", 0.8469, 0.5721, 0.7567], ["N", 0.9782, 0.7738, 0.958], ["Al", 0.5798, 0.029, 0.5804], ["Al", 0.8441, 0.4904, 0.71], ["Al", 0.6227, 0.4545, 0.6241], ["N", 0.7705, 0.7121, 0.4836], ["O", 0.3577, 0.7169, 0.6273], ["O", 0.8862, 0.8343, 0.7455], ["Al", 0.4836, 0.887, 0.7482], ["O", 0.6171, 0.541, 0.8062], ["O", 0.1799, 0.9012, 0.7757], ["B", 0.3815, 0.5172, 0.7284], ["N", 0.9802, 0.1098, 0.5878], ["O", 0.3521, 0.8238, 0.8849], ["Al", 0.0134, 0.8423, 0.6414], ["Al", 0.0412, 0.2481, 0.5701], ["O", 0.1705, 0.8564, 0.6336], ["O", 0.2234, 0.7112, 0.4899], ["N", 0.2688, 0.4831, 0.9512], ["O", 0.9712, 0.2237, 0.6648], ["N", 0.5735, 0.801, 0.6346], ["Al", 0.1936, 0.6973, 0.6189], ["O", 0.6746, 0.3165, 0.9303], ["O", 0.455, 0.0323, 0.7335], ["O", 0.5694, 0.1692, 0.5638], ["B", 0.8554, 0.4365, 0.9467], ["Al", 0.1381, 0.0507, 0.7779], ["Al", 0.433, 0.848, 0.6007], ["B", 0.7098, 0.2125, 0.9458], ["B", 0.6028, 0.9959, 0.8841], ["O", 0.352, 0.8909, 0.971], ["N", 0.4999, 0.4976, 0.7423], ["B", 0.3142, 0.3488, 0.9455], ["N", 0.647, 0.1539, 0.979], ["O", 0.6732, 0.9792, 0.9175], ["O", 0.0899, 0.6169, 0.7422], ["Al", 0.9629, 0.6974, 0.7287], ["O", 0.2304, 0.2654, 0.9601], ["O", 0.3289, 0.2237, 0.8467], ["O", 0.3517, 0.8981, 0.4509], ["O", 0.6176, 0.3019, 0.6376], ["Al", 0.5111, 0.2684, 0.5975], ["N", 0.7311, 0.2965, 0.802], ["Al", 0.3732, 0.1191, 0.8058], ["B", 0.8275, 0.343, 0.8322], ["O", 0.0294, 0.3509, 0.6085], ["O", 0.2286, 0.7211, 0.8135], ["O", 0.9531, 0.0578, 0.8895], ["Al", 0.781, 0.8661, 0.7812], ["O", 0.2803, 0.452, 0.737], ["N", 0.8788, 0.3767, 0.4587], ["Al", 0.6004, 0.2358, 0.8296], ["N", 0.0158, 0.6948, 0.6159], ["B", 0.2686, 0.2937, 0.5179], ["Al", 0.9781, 0.2182, 0.7217], ["Al", 0.4422, 0.4854, 0.5399], ["B", 0.2544, 0.6712, 0.5294], ["N", 0.6903, 0.4434, 0.6976], ["N", 0.4411, 0.3216, 0.9586], ["O", 0.8559, 0.8608, 0.8897], ["O", 0.333, 0.3705, 0.5383], ["O", 0.1754, 0.2241, 0.536], ["Al", 0.1096, 0.0142, 0.8838], ["O", 0.3533, 0.6107, 0.7033], ["O", 0.7778, 0.7407, 0.8139], ["O", 0.6271, 0.5993, 0.545], ["Al", 0.0089, 0.742, 0.5641], ["N", 0.3531, 0.9826, 0.8313], ["B", 0.2712, 0.4985, 0.9066], ["O", 0.5809, 0.1985, 0.7184], ["Al", 0.6222, 0.6327, 0.4943], ["O", 0.6304, 0.6131, 0.4372], ["O", 0.5135, 0.4234, 0.5842], ["N", 0.3203, 0.3801, 0.897], ["O", 0.9375, 0.9691, 0.663], ["N", 0.8443, 0.9582, 0.9727], ["Al", 0.2238, 0.7449, 0.8672], ["O", 0.0209, 0.2121, 0.9581], ["O", 0.2889, 0.2792, 0.4762], ["O", 0.812, 0.1652, 0.9303], ["Al", 0.7357, 0.7989, 0.8629], ["Al", 0.4374, 0.8536, 0.9298], ["O", 0.1573, 0.5756, 0.6577], ["O", 0.9899, 0.8932, 0.5842], ["Al", 0.9267, 0.0994, 0.8332], ["B", 0.8667, 0.717, 0.5094], ["N", 0.5113, 0.3365, 0.8609], ["O", 0.9291, 0.3946, 0.9166], ["N", 0.8153, 0.2937, 0.726], ["Al", 0.9069, 0.0995, 0.6369], ["N", 0.795, 0.1943, 0.4834], ["N", 0.0134, 0.0726, 0.7417], ["B", 0.5073, 0.5254, 0.7854], ["B", 0.2606, 0.8158, 0.7851], ["O", 0.6865, 0.6783, 0.886], ["Al", 0.7516, 0.6224, 0.5752], ["Al", 0.6471, 0.6149, 0.9307], ["O", 0.2511, 0.0488, 0.6253], ["B", 0.6797, 0.8408, 0.6106], ["O", 0.5455, 0.5189, 0.9068]]}, "definitions": "The barrier for holes is the channel's valence edge less the insulator's, and that for electrons is the insulator's conduction edge less the channel's. By our own rule, the glass's valence edge passes over one filled level for every 20 anions, which in oxides usually puts it 0.2 to 0.7 eV under the highest, and with nitrogen can put it further. Its conduction edge passes over up to as many empty levels that are spread over fewer than ten atoms.", "notes_on_the_results": {"why_null": "Most of this design's stacks have no gap, so charge can cross their interfaces and pin the line-up. The mean barriers are left null, as are those of each stack with no gap."}, "run_times": ["r²SCAN and HSE06 on the channel's crystal in our DFT code (8 atoms): 44 s on 16 vCPUs (Intel Xeon).", "melt, quench and vibrations of the glass with PET-MAD, 6 runs (138 atoms): 2,844 to 3,070 s each on 4 vCPUs (AMD EPYC).", "r²SCAN relaxation of the glass in our DFT code, 6 runs (138 atoms): 166 to 634 s each on 16 vCPUs (AMD EPYC, Intel Xeon).", "levels of the glass in our DFT code, once with HSE06 and twice with dielectric-dependent PBE0, 6 runs (138 atoms): 172 to 246 s each on 16 vCPUs (AMD EPYC, Intel Xeon).", "melt and quench of the insulator on the channel with PET-MAD, 10 runs (268 atoms): 653 to 1,098 s each on 16 vCPUs (Intel Xeon).", "r²SCAN relaxation of the stack in our DFT code, 10 runs (268 atoms): 313 to 1,030 s each on 16 vCPUs (AMD EPYC, Intel Xeon)."]}